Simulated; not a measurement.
{"formula": "ZnMnAl4Se8", "space_group": "P-4", "property": "lattice thermal conductivity", "of": {"temperature_K": 600}, "method": {"name": "the phonons' Boltzmann equation with three-phonon, four-phonon and isotope scattering but none by spins, and wave-like tunnelling between branches, on forces from r²SCAN+rVV10", "program": "The DFT code, phono3py 4.13 and FourPhonon 1.3, with our own scripts for the force constants", "known_error": "In our test of r²SCAN near 300 K on 44 crystals that are bonded in three dimensions, it lay typically 13% above single crystals' measured values and 50% above polycrystals', and one in ten was off by a factor of 2. None of those was a metal or a magnet, or held hydrogen."}, "notes": ["The crystal is taken as perfectly ordered, and any mixing of its elements on one kind of site, as in a solid solution, would usually lower the conductivity, and greatly if their masses differ widely.", "The conductivity is a mean over directions, for the perfect lattice as it is at 0 K, whether or not that survives to this temperature.", "The force constants were fitted to the forces in 50 randomly displaced supercells, with Born charges found by perturbation theory with PBEsol+U, on the crystal as relaxed in that, with a U of 3.9 eV on Mn.", "The strongest bonds set the cubic forces' share, which says little of a loosely held atom.", "The carriers' medians are weighted by the heat that each mode carries, and that of the free path needn't be the product of the other two. These medians follow whichever modes still carry the heat, so more scattering can raise them.", "Branches are counted from the lowest at each wavevector.", "The phonons' mesh has 605 wavevectors, and a listed mode's share of the heat is that of all its equivalent wavevectors together. The modes nearest Γ also stand for the longer waves that the mesh misses, so their shares, and those of the lowest frequencies, depend on the mesh.", "Tunnelling between branches is in the conductivity, and is left out of the shares of the heat and of the medians.", "An element's sites are numbered in the order in which the structure lists them.", "The heat capacity and the diffusivity too are the vibrations' alone.", "Wavevectors q are in the reciprocal axes of the conventional cell.", "The remaining notes are on the crystal's structure and ground state.", "Without a U, the gap in r²SCAN+rVV10 of a compound with moments on an open d shell can be several times too narrow.", "r²SCAN+rVV10 can choose the wrong magnetic order, or give one to a crystal that really has none."], "values": {"conductivity_W_per_m_K": 3.2, "conductivity_by_axis_W_per_m_K": {"a": 3.1, "b": 3.1, "c": 3.4}, "isotopically_pure_conductivity_W_per_m_K": 3.2, "conductivity_in_100_nm_grains_W_per_m_K": 2.1, "conductivity_by_axis_within_one_100_nm_grain_W_per_m_K": {"a": 2.0, "b": 2.0, "c": 2.2}, "frequency_below_which_heat_is_carried_in_100_nm_grains_cm-1": {"50%": 47, "90%": 105}, "percent_of_heat_by_the_lowest_three_branches_in_100_nm_grains": 68, "lattice_thermal_diffusivity_mm2_per_s": 1.9, "isochoric_heat_capacity_MJ_per_m3_K": 1.67, "heat_carriers": {"median_free_path_nm": 49, "median_speed_km_per_s": 2.3, "median_lifetime_ps": 18, "percent_of_heat_capacity_that_carries_half_the_heat": 0.85}, "frequency_below_which_heat_is_carried_cm-1": {"50%": 38, "90%": 86}, "percent_of_heat_by_frequency_cm-1": {"0 to 20": 14, "20 to 40": 37, "40 to 60": 29, "60 to 80": 9, "80 to 100": 4, "100 to 120": 3, "over 120": 4}, "percent_of_heat_by_branch": {"1": 28, "2": 25, "3": 24, "4": 5, "5": 4, "6": 1, "7 to 42": 12}, "modes_that_carry_the_most_heat": [{"branch": 3, "at": "q = (1/11, 0, 1/5)", "equivalent_wavevectors": 8, "frequency_cm-1": 36, "speed_km_per_s": 4.1, "lifetime_ps": 24, "percent_of_heat": 3.5}, {"branch": 3, "at": "q = (1/11, 0, 0)", "equivalent_wavevectors": 4, "frequency_cm-1": 21, "speed_km_per_s": 3.8, "lifetime_ps": 52, "percent_of_heat": 3.4}, {"branch": 1, "at": "q = (1/11, 0, 0)", "equivalent_wavevectors": 4, "frequency_cm-1": 14, "speed_km_per_s": 2.7, "lifetime_ps": 95, "percent_of_heat": 3.1}, {"branch": 2, "at": "q = (1/11, 0, 0)", "equivalent_wavevectors": 4, "frequency_cm-1": 15, "speed_km_per_s": 2.7, "lifetime_ps": 91, "percent_of_heat": 3.1}, {"branch": 1, "at": "q = (1/11, 0, 1/5)", "equivalent_wavevectors": 8, "frequency_cm-1": 15, "speed_km_per_s": 1.9, "lifetime_ps": 80, "percent_of_heat": 2.5}, {"branch": 2, "at": "q = (1/11, 0, 1/5)", "equivalent_wavevectors": 8, "frequency_cm-1": 24, "speed_km_per_s": 2.8, "lifetime_ps": 34, "percent_of_heat": 2.4}, {"branch": 3, "at": "q = (1/11, 1/11, 1/5)", "equivalent_wavevectors": 8, "frequency_cm-1": 45, "speed_km_per_s": 4.1, "lifetime_ps": 16, "percent_of_heat": 2.1}, {"branch": 3, "at": "q = (1/11, 1/11, 0)", "equivalent_wavevectors": 4, "frequency_cm-1": 32, "speed_km_per_s": 3.9, "lifetime_ps": 30, "percent_of_heat": 1.9}], "heat_capacity_weighted_anharmonic_linewidth_percent_of_frequency": 1.9, "cubic_forces_at_classical_thermal_displacements_percent_of_harmonic": 25, "four_phonon_percent_of_heat_carrying_phonons_scattering": 14, "tunnelling_percent_of_conductivity": 5}, "structure": {"cell": {"a": 5.595, "c": 10.819}, "sites": [["Zn", "1a", 0, 0, 0], ["Mn", "1d", 0.5, 0.5, 0.5], ["Al", "1b", 0, 0, 0.5], ["Al", "1c", 0.5, 0.5, 0], ["Al", "2g", 0, 0.5, 0.2479], ["Se", "4h", 0.2334, 0.2468, 0.6348], ["Se", "4h", 0.2481, 0.7372, 0.8689]], "relaxed_in": "r²SCAN+rVV10", "starting_structure": "a calculated one, made by putting other elements into a structure from the Materials Project or the Crystallography Open Database and relaxing it with the learned potential PET-OMat"}, "ground_state": {"method": "r²SCAN+rVV10", "program": "dft", "energy_above_hull_meV_per_atom": 1, "magnetic_order": "antiferromagnetic"}, "notes_on_the_results": {"notes": ["The forces are those of the antiferromagnetic state that was calculated, at 0 K. Its spins then have less symmetry than the crystal, so the fit averages the force constants over their domains, and misses the harmonic forces by 0.7%. Heat that the spins carry is left out, and so is their scattering of phonons. That scattering would lower the lattice's part, above all where the spins are disordered. In our test at 300 K, MnF₂, MnO and MnTe, and NiO and Fe₂O₃ with a U, came out at 0.7 to 1.4 times their measured conductivities, but Cr₂O₃ at 3.4 times.", "The conductivity would be 18% higher without four-phonon scattering, and 1% lower in the relaxation-time approximation.", "Our own correction for the longest sound waves, which phono3py's mesh samples poorly, gives 12% of the conductivity.", "The grains' walls are taken to scatter every phonon. The conductivity in grains includes 0.15 W/(m K) of tunnelling, which was calculated again with the walls' scattering added to the modes' widths. The values by axis within one grain include tunnelling.", "Tunnelling isn't calculated again for the mean values without four-phonon scattering and with one isotope of each element, but is held at 0.15 W/(m K).", "By the fitted force constants, the lowest optical mode at Γ is 65 cm⁻¹, moving the atoms mostly perpendicular to c, with 60% of its kinetic energy on Se (39% on Se1 and 20% on Se2), 21% on Mn and 15% on Zn; and the lowest mode of the waves that double the cell, at Z, is 40 cm⁻¹, moving the atoms mostly perpendicular to c, with 70% of its kinetic energy on Se (52% on Se2 and 19% on Se1), 13% on Zn and 11% on Al. Under 40 cm⁻¹ the fit can be off by tens of cm⁻¹, and can hide a weak instability. A mode can be low because its atoms are heavy, so these shares needn't show which atom is held most loosely.", "A separate calculation of its harmonic spectrum, by frozen waves, found no imaginary mode at its own wavevectors."]}, "run_times": {"this_property": ["Drawing of randomly displaced supercells: 3 s on 4 vCPUs (AMD EPYC).", "r²SCAN+rVV10 single point, 54 runs (spin-polarised): from 36 s (84 atoms, 3 k-points) to 2.5 min (140 atoms, 2×2×2 k-mesh) on 16 vCPUs (AMD EPYC), summing to 64 min.", "PBEsol+U single point (28 atoms, 16 k-points, spin-polarised): 31 s on 4 vCPUs (AMD EPYC).", "PBEsol+U single point (28 atoms, 64 k-points, spin-polarised): 43 s on 16 vCPUs (AMD EPYC).", "PBEsol+U relaxation (28 atoms, 16 k-points, spin-polarised, 5 steps): 21 s on 16 vCPUs (AMD EPYC).", "PBEsol+U single point with band energies, 4 runs (28 atoms, 64 k-points, spin-polarised): from 35 s (bands at 7 k-points) to 78 s (bands at 50 k-points) on 16 vCPUs (AMD EPYC), summing to 4.0 min.", "PBEsol+U DFPT permittivity and Born charges with their ground state (28 atoms, 24 k-points, further k-points of its own for the field's response, spin-polarised): 4.0 min on 16 vCPUs (AMD EPYC).", "phono3py and FourPhonon, phonon Boltzmann transport with three-phonon scattering and randomly sampled four-phonon processes, after a fit of force constants to given forces (14 atoms, 605 three-phonon q-points): 4.4 min on 16 vCPUs (AMD EPYC).", "Together these used 21 vCPU-hours."]}}